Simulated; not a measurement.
{"material": "amorphous Sn₅₂Zn₂₈Al₂₀ oxide", "family": "amorphous oxide semiconductors", "design": {"base": "Sn", "second": "Zn", "second_percent": 28, "third": "Al", "third_percent": 20, "fourth": null, "fourth_percent": 0}, "nominal_atomic_percent": {"Al": 7.63, "O": 61.83, "Sn": 19.85, "Zn": 10.69}, "method": "One cell of this glass, which learned potentials quenched from the melt and DFT then relaxed. One cell's values scatter about the glass's. Springs kept the hot anions from pairing. So fast a quench leaves more disorder than a real glass has, and the composition may really crystallise or unmix. VASP then calculated the cells in r²SCAN+rVV10 at one k-point, without spin. A cell counts as relaxed if no force is over 0.15 eV/Å. A learned potential proposes how the ions follow a strain or a field, and directions in which it slides are pinned. That can leave one cell's modulus a fifth too high. The moduli are Voigt's averages, an upper bound. Neighbours are counted within 1.32 times the cation's usual distance to its three nearest anions, and their means are over the cations. The mean bond length averages each kind of bond's median. The formation energy is from the elements' crystals and molecules, whose runs had their own cutoff and k-meshes, with no correction. The electrons' responses are plain r²SCAN's. ε∞ is from our DFT code, by perturbation theory on a 3×3×3 mesh, with the cells as VASP had relaxed them. The ions' part of κ is VASP's, with Born charges from a finite field at one k-point. The spectrum is VASP's, of independent electrons on a 3×3×3 mesh, with the empty bands raised by HSE06's shift. Tauc's line is fitted where α is 30,000 to 200,000 per cm, and no gap is given where it ends well below the cells' lowest transitions. The index is at 633 nm, from our DFT code's ε∞, with that spectrum's dispersion.", "check_against_measurements": {"summary": "Against measurements on dense films and bulk glasses of oxides and oxynitrides, this method's mean error, and its root-mean-square error in a change, were: density 1% low and 5% (45 cases); Young's modulus 18% low and 21% (29 cases); index 1% high and 3% (34 cases); dielectric constant κ 3% low and 37% (76 cases); Tauc gap 13% low and 23% (31 cases, and 1 with no value). Over amorphous materials of all sorts, they were 1% high and 2% for 50 bond lengths, and 1% high and 13% for 53 coordination numbers. No formation energy or thermal conductivity was compared. Those cases had ε∞ from VASP's finite field at one k-point, so the index and κ with our DFT code's ε∞ haven't been compared with measurements.", "properties": {"density": {"bar": "met", "least_change_taken_as_resolved": "12%"}, "Young's modulus": {"bar": "missed, with an error in a change of 21% (23% among films), against a bar of 11% and 64% for predicting no change", "least_change_taken_as_resolved": "26%"}, "refractive index": {"bar": "missed, with an error in a change of 4.1% among films, against a bar of 3.5% and 19% for predicting no change", "least_change_taken_as_resolved": "7%"}, "dielectric constant κ": {"bar": "missed, with an error in a change of 37% (45% among films), against a bar of 15% and 90% for predicting no change", "least_change_taken_as_resolved": "57%"}, "mean bond length": {"bar": "missed, with an error in a change of 2.7% among films, against a bar of 2% and 22% for predicting no change", "least_change_taken_as_resolved": "4%"}, "mean coordination number": {"bar": "missed, with an error in a change of 13% (15% among films), against a bar of 10% and 69% for predicting no change", "least_change_taken_as_resolved": "17%"}}}, "atoms_in_the_cell": {"Al": 8, "O": 63, "Sn": 20, "Zn": 11}, "density_g_per_cm3": 5.745, "youngs_modulus_gpa": 127.949, "mean_coordination": 5.231, "mean_bond_length_angstrom": 2.012, "formation_energy_ev_per_atom": -1.989, "static_dielectric_constant": 11.803, "refractive_index": 2.02, "bulk_modulus_gpa": 102.325, "shear_modulus_gpa": 49.532, "electronic_dielectric_constant": 3.918, "hse06_gap_between_levels_at_gamma_ev": 2.748, "failures": [], "structure_from_the_learned_potential": {"cubic_cell_side_angstrom": 10.823, "positions_angstrom": {"Al": [[6.641, 4.558, 6.749], [0.044, 2.492, 1.547], [2.428, 3.869, 2.867], [7.204, 8.642, 1.873], [9.515, 8.802, 10.593], [9.111, 5.338, 5.845], [10.04, 7.589, 7.144], [7.542, 7.326, 9.514]], "O": [[7.67, 5.567, 9.812], [5.066, 8.263, 5.554], [8.173, 7.801, 3.194], [0.067, 3.826, 8.903], [7.489, 6.107, 6.073], [2.424, 4.658, 7.25], [9.903, 5.746, 7.449], [3.132, 2.663, 4.008], [3.342, 7.44, 8.524], [9.699, 1.087, 4.461], [2.677, 3.165, 1.238], [8.725, 8.067, 8.414], [3.097, 9.923, 3.353], [6.987, 0.049, 8.108], [5.976, 3.878, 5.2], [10.154, 7.158, 10.591], [2.91, 5.501, 3.213], [9.78, 10.225, 9.536], [10.033, 6.871, 5.384], [10.488, 4.062, 0.696], [10.796, 9.565, 3.903], [2.259, 8.631, 6.01], [0.213, 3.337, 6.062], [4.637, 5.196, 9.936], [0.338, 1.707, 10.695], [5.784, 6.751, 0.853], [6.069, 6.286, 3.829], [3.172, 7.379, 1.158], [7.79, 10.31, 2.373], [8.05, 9.082, 5.856], [5.973, 7.793, 8.862], [10.386, 9.684, 1.109], [3.955, 10.031, 7.509], [5.517, 8.615, 2.535], [3.055, 2.821, 9.427], [5.255, 4.505, 2.144], [7.415, 0.653, 10.719], [6.62, 2.362, 3.355], [1.735, 5.598, 10.133], [5.167, 5.457, 7.175], [8.554, 2.657, 9.251], [9.121, 1.785, 1.714], [4.709, 9.218, 10.651], [2.784, 0.281, 0.661], [8.947, 4.618, 4.12], [3.855, 2.471, 6.724], [9.702, 0.941, 7.164], [8.327, 3.843, 6.598], [1.99, 0.633, 5.529], [6.061, 3.321, 8.049], [5.127, 0.328, 4.96], [4.834, 0.966, 9.465], [0.76, 7.454, 8.025], [10.466, 9.312, 6.852], [0.21, 6.643, 2.341], [7.827, 8.379, 0.2], [0.719, 1.014, 2.32], [1.628, 8.762, 10.273], [5.035, 0.822, 1.685], [7.887, 4.689, 1.67], [0.627, 3.572, 2.985], [5.984, 2.835, 0.14], [1.697, 0.03, 8.655]], "Sn": [[6.915, 7.758, 4.99], [0.974, 5.516, 8.216], [7.024, 1.293, 1.732], [4.414, 7.267, 10.195], [9.787, 0.063, 2.753], [3.683, 9.846, 5.4], [6.929, 4.408, 3.44], [6.294, 4.833, 0.351], [4.51, 6.412, 2.53], [3.981, 1.942, 0.274], [6.677, 1.779, 9.178], [9.75, 2.831, 7.554], [1.026, 10.653, 10.585], [1.154, 7.091, 0.515], [4.105, 9.805, 1.641], [2.085, 8.968, 7.979], [4.923, 2.233, 4.88], [10.151, 7.786, 3.682], [8.727, 10.043, 7.585], [4.113, 4.103, 8.194]], "Zn": [[2.075, 0.778, 3.576], [9.294, 4.54, 10.097], [3.332, 1.036, 8.076], [9.28, 1.157, 10.373], [10.16, 2.904, 4.372], [1.473, 3.615, 10.432], [9.855, 5.003, 2.273], [2.034, 2.704, 5.97], [4.724, 7.287, 7.161], [0.112, 10.82, 5.687], [5.429, 9.846, 8.868]]}}, "structure_relaxed_by_dft": {"cubic_cell_side_angstrom": 10.766, "positions_angstrom": {"Al": [[6.573, 4.543, 6.704], [0.067, 2.494, 1.566], [2.433, 3.88, 2.84], [7.206, 8.607, 1.947], [9.507, 8.653, 10.479], [9.117, 5.22, 5.83], [9.822, 7.599, 7.05], [7.458, 7.345, 9.549]], "O": [[7.609, 5.579, 9.737], [5.11, 8.25, 5.48], [8.171, 7.816, 3.306], [0.078, 3.859, 8.891], [7.482, 5.993, 6.032], [2.392, 4.749, 7.139], [9.727, 5.742, 7.482], [3.076, 2.682, 4.025], [3.225, 7.381, 8.417], [9.606, 1.042, 4.451], [2.678, 3.135, 1.236], [8.81, 8.134, 8.67], [3.09, 9.84, 3.297], [6.998, 0.065, 7.97], [5.92, 3.858, 5.157], [10.1, 6.929, 10.603], [2.929, 5.514, 3.206], [9.76, 10.256, 9.602], [10.1, 6.723, 5.363], [10.476, 4.072, 0.735], [10.759, 9.509, 3.946], [2.477, 8.25, 5.953], [0.128, 3.469, 6.034], [4.601, 5.15, 9.826], [0.369, 1.734, 10.665], [5.717, 6.7, 0.759], [6.077, 6.259, 3.794], [3.151, 7.427, 1.16], [7.733, 10.272, 2.426], [8.288, 8.623, 6.195], [5.982, 7.803, 8.781], [10.341, 9.512, 1.149], [3.856, 9.987, 7.388], [5.487, 8.542, 2.472], [3.012, 2.808, 9.338], [5.214, 4.493, 2.103], [7.356, 0.604, 10.645], [6.546, 2.343, 3.309], [1.773, 5.584, 10.066], [5.053, 5.47, 7.038], [8.453, 2.641, 9.218], [9.071, 1.777, 1.716], [4.591, 9.175, 10.473], [2.732, 0.258, 0.633], [8.888, 4.559, 4.089], [3.767, 2.503, 6.658], [9.773, 1.004, 7.164], [8.244, 3.756, 6.541], [2.063, 0.458, 5.486], [6.0, 3.327, 7.991], [5.147, 0.323, 4.94], [4.788, 0.944, 9.333], [0.658, 7.425, 7.912], [10.562, 9.324, 6.892], [0.272, 6.57, 2.371], [7.836, 8.298, 0.313], [0.707, 0.99, 2.326], [1.451, 8.676, 10.173], [4.979, 0.759, 1.638], [7.849, 4.681, 1.635], [0.645, 3.537, 3.018], [5.922, 2.794, 0.119], [1.669, 0.035, 8.605]], "Sn": [[6.93, 7.654, 5.077], [0.924, 5.541, 8.177], [6.95, 1.265, 1.702], [4.409, 7.224, 9.985], [9.739, 0.017, 2.734], [3.677, 9.77, 5.315], [6.881, 4.379, 3.4], [6.261, 4.787, 0.307], [4.529, 6.43, 2.48], [3.94, 1.893, 0.224], [6.623, 1.75, 9.098], [9.661, 2.887, 7.602], [0.979, 10.596, 10.517], [1.194, 7.031, 0.561], [4.039, 9.675, 1.549], [1.975, 8.93, 7.864], [4.884, 2.214, 4.85], [10.18, 7.712, 3.707], [8.83, 10.08, 7.71], [4.072, 4.096, 8.125]], "Zn": [[2.09, 0.777, 3.554], [9.391, 4.963, 10.18], [3.251, 1.042, 7.96], [9.211, 1.281, 10.408], [10.063, 2.855, 4.361], [1.468, 3.6, 10.379], [9.807, 4.964, 2.316], [2.017, 3.06, 5.905], [3.997, 6.997, 6.594], [0.137, 0.069, 5.657], [5.386, 9.743, 8.649]]}}, "run_times": ["r²SCAN response to a field in our DFT code, 4 runs (100 to 102 atoms): 26 to 33 s each on one H100."]}